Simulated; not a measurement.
{"formula": "C10H8N2O8", "space_group": "P2_1/c", "property": "band gap under pressure", "method": {"name": "r²SCAN+rVV10, from cells of slightly less and more volume with the shape and atoms relaxed, at 0 K", "program": "dft", "known_error": "In our tests of r²SCAN on nine mostly stiff crystals without moments, the gap's dE/d ln V was on average 1.0 eV from the measured one and its dE/dP 7 meV per GPa, though a soft crystal's error per GPa can be many times that."}, "notes": ["Its molecules, chains or layers are only weakly bound to one another, so the modulus, and any slope per GPa, is rough.", "The remaining notes are on the crystal's structure and ground state.", "In a crystal of molecules, the gap in r²SCAN+rVV10 was typically 35 to 45% narrower than by G₀W₀ in our tests."], "structure": {"cell": {"a": 6.757, "b": 10.095, "c": 7.948, "beta": 108.66}, "sites": [["C", "4e", 0.0565, 0.1272, 0.4824], ["C", "4e", 0.1002, 0.6098, 0.9421], ["C", "4e", 0.1532, 0.2482, 0.9473], ["C", "4e", 0.1525, 0.0212, 0.4264], ["C", "4e", 0.3128, 0.075, 0.3548], ["H", "4e", 0.1759, 0.6923, 0.9], ["H", "4e", 0.2491, 0.5255, 0.43], ["H", "4e", 0.3976, 0.5784, 0.3295], ["H", "4e", 0.526, 0.1617, 0.9152], ["O", "4e", 0.1137, 0.1339, 0.972], ["O", "4e", 0.3193, 0.605, 0.4082], ["O", "4e", 0.4182, 0.2047, 0.8087], ["O", "4e", 0.4282, 0.0169, 0.2901], ["N", "4e", 0.307, 0.211, 0.3767]], "relaxed_in": "r²SCAN+rVV10", "starting_structure": "a measured one from the Crystallography Open Database"}, "values": {"gap_slope_with_pressure_meV_per_GPa": -81.6, "gap_slope_with_log_volume_eV": 1.74, "least_direct_gap_slope_with_log_volume_eV": 2.34, "hydrostatic_bulk_modulus_GPa": 21.3}, "ground_state": {"method": "r²SCAN+rVV10", "program": "dft", "energy_above_hull_meV_per_atom": 277, "band_gap_eV": 2.06, "magnetic_order": "none"}, "notes_on_the_results": {"notes": ["With 2% less and more volume (steps of 0.02 in ln V), and the shape and atoms relaxed, the pressure changes by +0.46 and −0.39 GPa, which is a bulk modulus of 21.3 GPa. Each 1% of volume changes a by 0.51%, b by 0.09% and c by 0.22%, and the angles too.", "The r²SCAN+rVV10 gap changes by −35 meV when squeezed and by +34 meV when stretched, so dE/d ln V is 1.74 eV and dE/dP is −81.6 meV per GPa.", "The least direct gap changes by −49 meV when squeezed and by +45 meV when stretched, so its dE/d ln V is 2.34 eV and its dE/dP is −109.9 meV per GPa.", "The remaining notes are on the crystal's structure and ground state.", "Its volume ends 6% smaller than in the measured structure from which it began. The calculation leaves out thermal and zero-point expansion."]}, "run_times": {"this_property": ["r²SCAN+rVV10 relaxation in a fixed cell, 9 runs (56 atoms, 90 k-points): from 24 s (1 step) to 67 s (8 steps) on 16 vCPUs (Intel Xeon), summing to 7.5 min.", "r²SCAN+rVV10 single point with band energies, 3 runs (56 atoms, 20 k-points, bands at 29 k-points): 17 to 35 s each on 16 vCPUs (Intel Xeon), summing to 71 s.", "Together these used 2.3 vCPU-hours."]}}